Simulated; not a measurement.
{"fragment": "C2H5", "formula": "C2H5", "covered_by": "Si*, 18 in the cell, or 15.6 a nm²", "face": "NiSi₂(111)", "about": "Part of a network of reactions for the thermal atomic layer deposition of NiSi2 on itself. The slab was cut from the crystal at rev-vdW-DF2's lattice (a = 5.437 Å), and is 10.9 Å thick, with its lowest 50% of atoms held and Si outermost. In rev-vdW-DF2 it had the lowest surface energy of 18 endings of 9 low-index faces that aren't polar, each in its smallest cell, at chemical potentials midway between those of the film's equilibria with its two neighbouring solids. In rev-vdW-DF2's tests of this slab with Cl, CO and an adatom, a finer k-mesh than the energies' moved an energy of adsorption by up to 0.02 eV (2.5%), a wider cell (where the site was the same) by 0.009 eV (1.1%), and more held layers by 0.01 eV (1.2%), where the percentages are of those energies' mean size.", "method": "Plane-wave PAW DFT in our DFT code. rev-vdW-DF2 made the structures and vibrations, from starts that learned potentials proposed, and r²SCAN+rVV10, optB88-vdW and RPBE are single points on those structures. optB88-vdW is close kin to rev-vdW-DF2, so their agreement shows little. RPBE has no dispersion, so it binds large fragments too weakly, to the slab and to each other. A star marks what is adsorbed. Energies are electronic, with no zero-point energy unless they say so. PET-MAD ran with D3 dispersion. The slab is Ni36Si72, with its lowest 54 atoms held, in a cell of 1.15 nm² by 30 Å, with a dipole correction. Its k-mesh is 2×2 shifted for structures and 3×3 shifted for energies, which are extrapolated from a Gaussian smearing of 0.2 eV. Each energy had a search for lower electronic states. rev-vdW-DF2's also tested for a magnet, and the other methods have spin only where it found one. In a bond or a structure the slab's atoms are marked (s) and the layer's (l), and z is from the slab's highest atom under the layer alone. Atoms count as bonded within 1.22 times the sum of their covalent radii plus 0.1 Å, and hollows of different stacking aren't told apart. Wavenumbers are with the slab held still, so by the reduced mass the stretch of a bond to one of its atoms is too low, by up to about half where that atom is much the lighter. The layer is held still too, so the stretch of a heavy atom's bond to one of its light atoms can be several times too low. The layer serves as the surface. Its atoms stay near their places in the lowest arrangement found in which all touch the slab, and none of the slab's moves by over about 1.8 Å. Each energy is taken against that layer alone. Whatever the equation names is added to the whole layer. Whether such a layer would form, or last at a process's temperature, isn't tested here.", "the_layer_alone_in_rev-vdW-DF2": {"copies_by_their_bonds": {"Si to 1 Ni and 3 Si": 9, "Si to 1 Si": 9}, "contacts_of_bonding_length_between_copies": {"Si–Si": 27}}, "known_errors": ["Against 9 binding energies of H, O and small molecules on Ru, Rh and Ir, derived from measurements, the mean absolute error was 0.33 eV (29% of the mean size) in rev-vdW-DF2, 0.49 (43%) in r²SCAN+rVV10, 0.33 (29%) in optB88-vdW and 0.29 (25%) in RPBE. In rev-vdW-DF2, all of them were too strong. RPBE's error is mostly that of NH₃ and two alkanes, which it binds too weakly or not at all. In rev-vdW-DF2, 7 differences between them of over 0.2 eV (0.61 on average) were 25% off, and 100% had the right sign. So rev-vdW-DF2 missed our pass mark (0.2 eV and 25%, with differences under 50% off and 85% right in sign). Trends between faces are barely tested. No measured case had a halogen, a precursor or a large ligand, or was on Mo or a compound.", "That check is of clean faces. Among spectators only two values were checked, water's binding among O on Ru and CO's barrier to burning among O on Rh (with 0.44 of a layer, against the measured 0.5), and the mean absolute error was 0.18 eV (20% of the mean size) in rev-vdW-DF2, 0.33 (37%) in r²SCAN+rVV10, 0.18 (21%) in optB88-vdW and 0.27 (30%) in RPBE. These are too few for a pass.", "A lower arrangement may exist. A fragment that is no step's reactant has seldom had such a start.", "Of 161 random states and tops on covered faces, a search twice as long from another seed found one lower by over 0.1 eV for 29 (18%), by 1.12 eV at most, and only a higher one for 25. It found one for 1 of the 2 that had none.", "In 14 random cases with no spin in the narrower cells, VASP's r²SCAN+rVV10 gave the saddles' heights over their two ends within 0.008 eV of this program's on average (1.0% of their mean size), and 0.04 eV at worst."], "search": "The learned potential PET-MAD relaxed 40 starts, and then 16 changes to the lowest. Another learned potential relaxed the lowest again, with more starts. DFT relaxed 2 of the proposed structures.", "reaction": "2 CH4(g) → C2H5* + 1.5 H2(g)", "its_energy_eV": {"covered": {"rev-vdW-DF2": 0.05, "r²SCAN+rVV10": 0.04, "optB88-vdW": -0.19, "RPBE": 0.6, "range": "0.79 eV, 359% of their mean size (0.24 eV without RPBE)", "signs": "differ"}, "clean": {"rev-vdW-DF2": 0.37, "r²SCAN+rVV10": 0.35, "optB88-vdW": 0.32, "RPBE": 0.99}}, "rise_from_the_clean_face_eV": {"rev-vdW-DF2": -0.32, "r²SCAN+rVV10": -0.32, "optB88-vdW": -0.51, "RPBE": -0.39, "range": "0.19 eV, 49% of their mean size (0.19 eV without RPBE)", "signs": "agree"}, "in_rev-vdW-DF2": {"bonded": "C to 1 Si", "bonded_on_the_clean_face": "C to 1 Si", "bonds_to_the_slab_Å": {"C1–Si(l)": [1.9]}, "own_bonds_Å": {"C1–H2": 1.1, "C1–H3": 1.1, "C1–C4": 1.53, "C4–H5": 1.1, "C4–H6": 1.1, "C4–H7": 1.1}, "bader_charge_e": -0.61, "bader_charges_e": {"C1": -0.66, "H2": 0.01, "H3": 0.01, "C4": 0.03, "H5": -0.01, "H6": 0.01, "H7": -0.01}, "work_function_eV": {"the_layer_alone": 4.77, "with_it": 4.25}, "structure_Å": "C1 0.00 0.00 4.98; H2 0.89 0.55 5.33; H3 -0.88 0.58 5.32; C4 -0.03 -1.42 5.56; H5 -0.93 -1.97 5.24; H6 -0.03 -1.40 6.66; H7 0.85 -2.00 5.24; Si(l) 0.01 0.03 3.09"}, "doubts": ["Some of these results are doubtful; see the notes after them."], "notes_on_the_results": {"doubts": ["C2H5* moves an atom of the slab or the layer by 1.42 Å, so it doesn't simply lie on the face as that was cut."]}, "run_times": ["a search for a fragment's layers with the learned potential PET-MAD (129 atoms): 3,088 s on 16 vCPUs (AMD EPYC).", "anneals by molecular dynamics, and relaxations with a learned potential, and not DFT (126 atoms): 99 s on one shared H100.", "relaxations with a learned potential, and not DFT, 2 runs (126 to 133 atoms): 1 to 13 s each on one shared H100.", "rev-vdW-DF2 relaxation of a slab in our DFT code, 4 runs (126 to 133 atoms): 89 to 404 s each on 16 vCPUs (AMD EPYC, Intel Xeon).", "rev-vdW-DF2 single point on a slab in our DFT code, with a search for lower electronic states, 4 runs (126 to 133 atoms): 62 to 525 s each on 16 vCPUs (AMD EPYC, Intel Xeon).", "a search for a fragment's poses with the learned potential PET-MAD (133 atoms): 327 s on 16 vCPUs (AMD EPYC).", "r²SCAN+rVV10 single point on a slab in our DFT code, with a search for lower electronic states, 2 runs (126 to 133 atoms): 287 to 443 s each on 16 vCPUs (AMD EPYC, Intel Xeon).", "optB88-vdW single point on a slab in our DFT code, with a search for lower electronic states, 2 runs (126 to 133 atoms): 143 to 177 s each on 16 vCPUs (Intel Xeon).", "RPBE single point on a slab in our DFT code, with a search for lower electronic states, 2 runs (126 to 133 atoms): 53 to 199 s each on 16 vCPUs (AMD EPYC, Intel Xeon).", "rev-vdW-DF2 force constants of an adsorbate by finite differences in our DFT code, 2 runs (133 atoms): 392 to 803 s each on 16 vCPUs (AMD EPYC, Intel Xeon)."]}